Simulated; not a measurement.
{"formula": "Rh2PdSn", "space_group": "I4/mmm", "property": "magnetic ground state among collinear orders", "method": {"name": "r²SCAN", "program": "dft", "known_error": "On metals with no moment on V to Ni or in an f shell in our tests, it told rightly whether a magnet has a net moment or is an antiferromagnet in 4 of 7, gave moments to 7 of 18 that have no magnetic order, and made weak magnets' moments several times too large. Its competing phases and elements may have used any of our builds. Put on one zero, their energies agreed within 0.13 meV per atom in nine of ten, but about one magnetic run in fifty ended in another state."}, "notes": ["The moments are spins alone, and a site's is that within a sphere whose radius is about 0.4 of its atom's shortest bond.", "The values with spin–orbit coupling rest on a further run, with no atom moved and the spins started along c. All the others leave it out."], "caution": "Some of these results are doubtful; see the notes after them.", "values": {"magnetic_order": "ferromagnetic", "kind_of_order_is_decided_in_this_method": false, "net_moment_μB_per_formula_unit": 0.67, "magnetisation_T": 0.13, "site_moments_μB": {"Rh": 0.25, "Pd": 0.2}, "spin_polarisation_at_fermi_level_percent": -31, "with_spin_orbit": {"sizes_of_spin_moments_μB": {"Rh": 0.19, "Pd": 0.15}, "net_spin_moment_μB_per_formula_unit": 0.5}, "without_it_on_the_same_k_points": {"sizes_of_spin_moments_μB": {"Rh": 0.22, "Pd": 0.18}, "net_spin_moment_μB_per_formula_unit": 0.59}, "list_of_orders": [{"order": "parallel spins (0.1 μB on Pd)", "energy_meV_per_magnetic_atom": 0}, {"order": "no moments", "energy_meV_per_magnetic_atom": 0.1}]}, "structure": {"cell": {"a": 4.118, "c": 7.277}, "sites": [["Rh", "4d", 0, 0.5, 0.25], ["Pd", "2a", 0, 0, 0], ["Sn", "2b", 0, 0, 0.5]], "relaxed_in": "r²SCAN", "starting_structure": "a calculated one from the Alexandria database"}, "ground_state": {"method": "r²SCAN", "program": "dft", "energy_above_hull_meV_per_atom": 68}, "notes_on_the_results": {"notes": ["By their coarse meshes of k-points, the list's energies can be several meV off.", "The polarisation is averaged over about 0.1 eV, and is negative since it favours the minority spin.", "The magnetic order is undecided, since the lowest states are too close to rank with confidence. One of them has no moments, and the values are for another. DFT often gives a metal weak moments that the real one lacks, so this one's may not be real.", "This is the lowest state found from nine collinear starts. The list's distances and energies, per Rh or Pd atom, are from rougher runs with fewer k-points, on the structure relaxed from parallel spins. With the two compared states relaxed and with the full k-points, the best other state lies 1.2 meV per Rh or Pd atom higher."]}}